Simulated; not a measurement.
{"material": "amorphous La₀.₆Al₀.₄O₁.₅ on Ge", "family": "amorphous insulators on silicon, germanium and other cubic channels", "design": {"channel": "Ge", "host": "La", "guest": "Al", "share": 0.4, "nitrogen": 0}, "what": "one periodic stack of amorphous La₀.₆Al₀.₄O₁.₅ and Ge(001), with two interfaces", "formula": "Al20La30Ge88O91", "method": "A stack is periodic, with two abrupt interfaces on Ge(001), and has no native oxide, interlayer, hydrogen or fixed charge. The insulator has just enough extra anions to take the electrons of the faces' cut bonds. The insulator was melted and quenched between the faces by the learned potential PET-MAD, with every mass set to 25 u, under restraints that keep the channel whole, its back bonds free of anions, the anions apart and the film unpolarised. Then r²SCAN relaxed it for up to about eight steps at one k-point, with the channel's inner planes held, and lined up the two sides by the potentials at their atoms. The insulator's edges are medians over 6 cells of the glass alone, which PET-MAD quenched and r²SCAN relaxed. They are from PBE0 with 1/ε∞ of exact exchange, in one snapshot of PET-MAD's zero-point and 300 K vibrations. The channel's edges are HSE06's at r²SCAN's lattice, with the valence edge raised as spin–orbit coupling raises r²SCAN's. The code is our DFT code, but for the channel's lattice and spin–orbit shift and the glass's ε∞, which are VASP's.", "check_against_measurements": {"summary": "This method failed its check, against internal photoemission from one group on 12 channels and photoemission from seven groups on silicon. Between channels, a change in the insulator's conduction edge over the channel's valence edge was 0.68 eV off (root mean square), where 0.5 was allowed and predicting no change gives 0.70. A change of insulator was 0.69 eV off for electrons, against 0.64, and 0.87 for holes, against 0.92. Without silica, both were about twice as far off as predicting no change. Against internal photoemission, the conduction edges of insulators other than silica lay 0.5 eV too low on silicon, on average, and 0.5 eV too high on germanium. Barriers for holes were 0.7 eV too high on average, and Al₂O₃'s and HfO₂'s on silicon 0.9 to 2.3 eV too high. Nine of the alloy channels weren't compared, SiGe among them. The channel's gap, which the barrier for electrons subtracts, is unchecked, as are the density, the permittivity and the bonds.", "properties": {}}, "caveats": ["The potential feels no long-range field, and it sets where the ions near the interface end up, and so the interface's dipole. Melting eight pairs again in r²SCAN moved their mean barriers by up to 0.7 eV, and the standard errors leave that out.", "A stack has a gap if r²SCAN gives it over 0.3 eV at its one k-point. The others are averaged in, and the mean is unsound if they are the majority.", "By our own rule, a cell is partly crystallised if its cations' strongest Bragg peak is over half a perfect crystal's. Glassy ones have 0.15 to 0.4 of it, and some lie between.", "The hybrid's gaps of these glasses can miss those of real films by about 2 eV either way. Silica's is 9.9 eV against a measured 8.9 (Afanas'ev and Stesmans, 2000)."], "against_photoemission": "This very pair wasn't compared. In the check's Hf₂La₂O₇ on Ge, the insulator's conduction edge over the channel's valence edge is 0.71 eV above one group's measured value, and the barrier for holes is 0.65 eV below what follows from that group's gap of the insulator. This design may miss by another amount.", "this_stack": {"electron_barrier_ev": 3.226, "hole_barrier_ev": 2.124, "r2scan_gap_at_one_k_point_ev": 0.521}, "mean_of_all_stacks": {"electron_barrier_ev": 3.033, "hole_barrier_ev": 2.317, "percent_with_a_gap": 90.0}, "partly_crystallised": false, "strongest_bragg_peak_of_the_cations": 0.156, "mean_atom_of_the_channel_faces": {"bonds_to_insulator_anions": 1.938, "bonds_to_insulator_cations": 0.0, "bonds_along_the_face": 0.0, "share_with_under_four_bonds": 0.062}, "largest_force_left_ev_angstrom": 0.203, "quench_ps": 13.8, "structure_from_learned_potential": {"lattice_angstrom": [[11.361, 0.0, 0.0], [0.0, 11.361, 0.0], [0.0, 0.0, 33.784]], "sites_fractional": [["Ge", 0.995, 0.996, 0.4209], ["Ge", 0.2803, 0.3012, 0.4278], ["Ge", 0.022, 0.5434, 0.4276], ["Ge", 0.2498, 0.7568, 0.4337], ["Ge", 0.5331, 0.0085, 0.415], ["Ge", 0.7382, 0.2435, 0.4111], ["Ge", 0.5009, 0.4935, 0.4123], ["Ge", 0.7838, 0.7801, 0.4169], ["Ge", 0.1312, 0.3934, 0.3833], ["Ge", 0.3724, 0.1324, 0.3844], ["Ge", 0.1404, 0.8765, 0.3818], ["Ge", 0.3688, 0.6387, 0.3817], ["Ge", 0.6225, 0.3746, 0.3701], ["Ge", 0.8837, 0.1271, 0.3763], ["Ge", 0.6396, 0.8763, 0.3724], ["Ge", 0.885, 0.629, 0.3783], ["Ge", 0.0092, 0.2597, 0.3387], ["Ge", 0.2533, 0.0061, 0.3388], ["Ge", 0.008, 0.7574, 0.3373], ["Ge", 0.2543, 0.5079, 0.3374], ["Ge", 0.494, 0.2434, 0.3354], ["Ge", 0.7594, 0.0071, 0.3335], ["Ge", 0.5005, 0.7495, 0.3371], ["Ge", 0.7561, 0.5053, 0.3361], ["Ge", 0.125, 0.125, 0.2942], ["Ge", 0.375, 0.375, 0.2942], ["Ge", 0.125, 0.625, 0.2942], ["Ge", 0.375, 0.875, 0.2942], ["Ge", 0.625, 0.125, 0.2942], ["Ge", 0.875, 0.375, 0.2942], ["Ge", 0.625, 0.625, 0.2942], ["Ge", 0.875, 0.875, 0.2942], ["Ge", 0.0, 0.0, 0.2522], ["Ge", 0.25, 0.25, 0.2522], ["Ge", 0.0, 0.5, 0.2522], ["Ge", 0.25, 0.75, 0.2522], ["Ge", 0.5, 0.0, 0.2522], ["Ge", 0.75, 0.25, 0.2522], ["Ge", 0.5, 0.5, 0.2522], ["Ge", 0.75, 0.75, 0.2522], ["Ge", 0.125, 0.375, 0.2102], ["Ge", 0.375, 0.125, 0.2102], ["Ge", 0.125, 0.875, 0.2102], ["Ge", 0.375, 0.625, 0.2102], ["Ge", 0.625, 0.375, 0.2102], ["Ge", 0.875, 0.125, 0.2102], ["Ge", 0.625, 0.875, 0.2102], ["Ge", 0.875, 0.625, 0.2102], ["Ge", 0.0, 0.25, 0.1681], ["Ge", 0.25, 0.0, 0.1681], ["Ge", 0.0, 0.75, 0.1681], ["Ge", 0.25, 0.5, 0.1681], ["Ge", 0.5, 0.25, 0.1681], ["Ge", 0.75, 0.0, 0.1681], ["Ge", 0.5, 0.75, 0.1681], ["Ge", 0.75, 0.5, 0.1681], ["Ge", 0.125, 0.125, 0.1261], ["Ge", 0.375, 0.375, 0.1261], ["Ge", 0.125, 0.625, 0.1261], ["Ge", 0.375, 0.875, 0.1261], ["Ge", 0.625, 0.125, 0.1261], ["Ge", 0.875, 0.375, 0.1261], ["Ge", 0.625, 0.625, 0.1261], ["Ge", 0.875, 0.875, 0.1261], ["Ge", 0.0091, 0.9941, 0.0823], ["Ge", 0.2608, 0.2417, 0.0856], ["Ge", 0.0064, 0.4937, 0.0844], ["Ge", 0.2553, 0.7477, 0.0793], ["Ge", 0.5025, 0.9975, 0.0832], ["Ge", 0.756, 0.2463, 0.0819], ["Ge", 0.5032, 0.4999, 0.0814], ["Ge", 0.752, 0.7471, 0.085], ["Ge", 0.1401, 0.3673, 0.0455], ["Ge", 0.3872, 0.1264, 0.0405], ["Ge", 0.1362, 0.8778, 0.0351], ["Ge", 0.3863, 0.6258, 0.0346], ["Ge", 0.6305, 0.3707, 0.0394], ["Ge", 0.8909, 0.1238, 0.04], ["Ge", 0.6253, 0.8688, 0.0424], ["Ge", 0.8845, 0.6247, 0.0454], ["Ge", 0.0457, 0.2299, 0.9999], ["Ge", 0.2559, 0.0249, 0.9943], ["Ge", 0.9845, 0.7589, 0.9996], ["Ge", 0.2817, 0.4617, 0.0016], ["Ge", 0.4996, 0.2583, 0.994], ["Ge", 0.7748, 0.9738, 0.005], ["Ge", 0.535, 0.7377, 0.9911], ["Ge", 0.7491, 0.5164, 0.0027], ["O", 0.5151, 0.7081, 0.8052], ["Al", 0.0274, 0.0786, 0.518], ["O", 0.1105, 0.9098, 0.795], ["O", 0.4055, 0.3931, 0.4383], ["La", 0.79, 0.2566, 0.9418], ["O", 0.7343, 0.9882, 0.5931], ["La", 0.0187, 0.8345, 0.8637], ["La", 0.9738, 0.7603, 0.5071], ["Al", 0.231, 0.6082, 0.5664], ["O", 0.5582, 0.1348, 0.5485], ["O", 0.2075, 0.445, 0.7838], ["O", 0.9939, 0.3077, 0.9585], ["O", 0.6385, 0.1235, 0.4283], ["O", 0.7377, 0.5919, 0.7499], ["Al", 0.2889, 0.4551, 0.9111], ["La", 0.9532, 0.4509, 0.6502], ["Al", 0.4269, 0.3665, 0.7168], ["O", 0.1471, 0.1296, 0.9746], ["O", 0.9169, 0.1158, 0.9132], ["Al", 0.897, 0.9712, 0.5746], ["O", 0.141, 0.3516, 0.6587], ["O", 0.0237, 0.0645, 0.4662], ["O", 0.5176, 0.2444, 0.8235], ["O", 0.1185, 0.7767, 0.7246], ["La", 0.083, 0.3706, 0.5226], ["O", 0.7485, 0.1015, 0.8006], ["La", 0.7664, 0.6853, 0.9211], ["La", 0.8691, 0.2783, 0.8277], ["La", 0.1263, 0.3495, 0.7294], ["O", 0.5425, 0.7954, 0.9418], ["O", 0.9684, 0.9884, 0.6203], ["La", 0.3253, 0.3118, 0.8192], ["Al", 0.4508, 0.2026, 0.6419], ["O", 0.5869, 0.8545, 0.688], ["La", 0.4388, 0.6659, 0.8713], ["Al", 0.513, 0.6541, 0.555], ["O", 0.369, 0.8128, 0.7197], ["O", 0.6996, 0.0325, 0.8812], ["O", 0.2991, 0.3128, 0.8906], ["O", 0.7962, 0.2884, 0.4558], ["O", 0.9974, 0.683, 0.9552], ["O", 0.7415, 0.4638, 0.6777], ["O", 0.8554, 0.813, 0.5672], ["Al", 0.8554, 0.2356, 0.724], ["O", 0.8821, 0.1126, 0.5441], ["La", 0.5519, 0.3827, 0.8783], ["O", 0.8064, 0.4785, 0.9552], ["O", 0.192, 0.5459, 0.883], ["O", 0.5349, 0.7032, 0.5075], ["La", 0.3005, 0.4517, 0.6377], ["La", 0.4347, 0.3296, 0.5342], ["Al", 0.3274, 0.117, 0.7079], ["Al", 0.7025, 0.85, 0.5677], ["O", 0.6818, 0.9081, 0.5203], ["O", 0.2368, 0.8402, 0.6514], ["La", 0.2827, 0.9713, 0.8227], ["O", 0.7684, 0.1075, 0.7183], ["O", 0.5338, 0.9301, 0.4595], ["Al", 0.8643, 0.2566, 0.5699], ["O", 0.5592, 0.0974, 0.6344], ["La", 0.9458, 0.0047, 0.764], ["O", 0.3469, 0.2452, 0.7396], ["Al", 0.7617, 0.9893, 0.8356], ["O", 0.8992, 0.8766, 0.437], ["O", 0.9792, 0.7049, 0.7911], ["O", 0.114, 0.667, 0.4429], ["O", 0.7459, 0.3243, 0.8832], ["O", 0.734, 0.7423, 0.464], ["O", 0.3087, 0.1649, 0.6581], ["La", 0.0633, 0.7745, 0.6186], ["O", 0.8662, 0.3651, 0.5338], ["O", 0.9462, 0.2491, 0.6822], ["O", 0.251, 0.46, 0.5513], ["O", 0.2076, 0.48, 0.9563], ["O", 0.4273, 0.4961, 0.831], ["Al", 0.1162, 0.7672, 0.7761], ["O", 0.2239, 0.2958, 0.475], ["O", 0.2112, 0.0184, 0.7165], ["O", 0.8716, 0.8813, 0.7148], ["O", 0.2113, 0.1499, 0.8304], ["Al", 0.491, 0.9089, 0.7252], ["O", 0.5958, 0.3132, 0.4987], ["O", 0.882, 0.4641, 0.8106], ["La", 0.1275, 0.1686, 0.895], ["O", 0.4995, 0.3135, 0.6752], ["La", 0.0857, 0.1635, 0.6364], ["O", 0.6402, 0.5993, 0.8745], ["Al", 0.6393, 0.1197, 0.592], ["O", 0.11, 0.6858, 0.5457], ["La", 0.3795, 0.5962, 0.7684], ["La", 0.0723, 0.5315, 0.8259], ["Al", 0.2284, 0.866, 0.7029], ["Al", 0.6094, 0.8167, 0.4864], ["O", 0.7095, 0.8497, 0.822], ["Al", 0.557, 0.8527, 0.8145], ["La", 0.762, 0.6276, 0.816], ["O", 0.6194, 0.5321, 0.441], ["O", 0.0049, 0.4945, 0.7139], ["La", 0.6865, 0.1257, 0.4994], ["O", 0.652, 0.6303, 0.9832], ["O", 0.5969, 0.7545, 0.5872], ["O", 0.1729, 0.5944, 0.6157], ["O", 0.7316, 0.2459, 0.596], ["O", 0.7245, 0.0252, 0.9576], ["O", 0.0198, 0.9369, 0.5384], ["O", 0.4746, 0.5725, 0.6456], ["La", 0.6115, 0.4359, 0.6259], ["O", 0.8555, 0.8587, 0.9036], ["O", 0.8647, 0.8567, 0.9865], ["La", 0.5954, 0.1672, 0.7641], ["O", 0.3688, 0.6759, 0.5736], ["O", 0.44, 0.3083, 0.6022], ["O", 0.919, 0.6296, 0.876], ["O", 0.2289, 0.699, 0.8029], ["O", 0.3823, 0.3553, 0.9822], ["O", 0.9851, 0.2972, 0.5987], ["O", 0.966, 0.2116, 0.7616], ["La", 0.7228, 0.4644, 0.495], ["La", 0.52, 0.9964, 0.9185], ["O", 0.471, 0.8959, 0.8573], ["O", 0.3476, 0.9981, 0.954], ["La", 0.0172, 0.4974, 0.9243], ["O", 0.3142, 0.4678, 0.7081], ["O", 0.52, 0.9453, 0.7754], ["O", 0.5625, 0.2228, 0.9473], ["O", 0.4671, 0.0569, 0.7122], ["O", 0.1158, 0.1833, 0.5388], ["O", 0.9159, 0.9828, 0.834], ["O", 0.0299, 0.3393, 0.868], ["La", 0.7458, 0.9717, 0.6714], ["Al", 0.6904, 0.4586, 0.7285], ["La", 0.4409, 0.7628, 0.6423], ["O", 0.4304, 0.5139, 0.9147], ["La", 0.9059, 0.6788, 0.7188], ["O", 0.9582, 0.5208, 0.4742], ["O", 0.5371, 0.4391, 0.7432], ["O", 0.7488, 0.325, 0.7472], ["Al", 0.8169, 0.0008, 0.9145], ["O", 0.1735, 0.9558, 0.878], ["O", 0.5634, 0.5037, 0.5573], ["O", 0.937, 0.6623, 0.6503]]}, "structure_after_r2scan": {"lattice_angstrom": [[11.361, 0.0, 0.0], [0.0, 11.361, 0.0], [0.0, 0.0, 33.784]], "sites_fractional": [["Ge", 0.9823, 0.9848, 0.4233], ["Ge", 0.2697, 0.2984, 0.4286], ["Ge", 0.0133, 0.5345, 0.424], ["Ge", 0.2399, 0.7433, 0.4384], ["Ge", 0.5181, 0.9992, 0.4129], ["Ge", 0.7233, 0.2323, 0.4176], ["Ge", 0.4897, 0.4943, 0.411], ["Ge", 0.7656, 0.7694, 0.4171], ["Ge", 0.1247, 0.3876, 0.382], ["Ge", 0.3648, 0.1305, 0.3843], ["Ge", 0.1356, 0.8707, 0.3823], ["Ge", 0.3588, 0.6433, 0.3794], ["Ge", 0.6198, 0.3672, 0.3721], ["Ge", 0.876, 0.1264, 0.3787], ["Ge", 0.632, 0.8732, 0.3713], ["Ge", 0.8741, 0.625, 0.3778], ["Ge", 0.0044, 0.2545, 0.3387], ["Ge", 0.2478, 0.0021, 0.3388], ["Ge", 0.003, 0.7541, 0.3382], ["Ge", 0.2512, 0.504, 0.3374], ["Ge", 0.4907, 0.2405, 0.3361], ["Ge", 0.7569, 0.0044, 0.3347], ["Ge", 0.4969, 0.7457, 0.3358], ["Ge", 0.7502, 0.4987, 0.3362], ["Ge", 0.125, 0.125, 0.2942], ["Ge", 0.375, 0.375, 0.2942], ["Ge", 0.125, 0.625, 0.2942], ["Ge", 0.375, 0.875, 0.2942], ["Ge", 0.625, 0.125, 0.2942], ["Ge", 0.875, 0.375, 0.2942], ["Ge", 0.625, 0.625, 0.2942], ["Ge", 0.875, 0.875, 0.2942], ["Ge", 0.0, 0.0, 0.2522], ["Ge", 0.25, 0.25, 0.2522], ["Ge", 0.0, 0.5, 0.2522], ["Ge", 0.25, 0.75, 0.2522], ["Ge", 0.5, 0.0, 0.2522], ["Ge", 0.75, 0.25, 0.2522], ["Ge", 0.5, 0.5, 0.2522], ["Ge", 0.75, 0.75, 0.2522], ["Ge", 0.125, 0.375, 0.2102], ["Ge", 0.375, 0.125, 0.2102], ["Ge", 0.125, 0.875, 0.2102], ["Ge", 0.375, 0.625, 0.2102], ["Ge", 0.625, 0.375, 0.2102], ["Ge", 0.875, 0.125, 0.2102], ["Ge", 0.625, 0.875, 0.2102], ["Ge", 0.875, 0.625, 0.2102], ["Ge", 0.0, 0.25, 0.1681], ["Ge", 0.25, 0.0, 0.1681], ["Ge", 0.0, 0.75, 0.1681], ["Ge", 0.25, 0.5, 0.1681], ["Ge", 0.5, 0.25, 0.1681], ["Ge", 0.75, 0.0, 0.1681], ["Ge", 0.5, 0.75, 0.1681], ["Ge", 0.75, 0.5, 0.1681], ["Ge", 0.125, 0.125, 0.1261], ["Ge", 0.375, 0.375, 0.1261], ["Ge", 0.125, 0.625, 0.1261], ["Ge", 0.375, 0.875, 0.1261], ["Ge", 0.625, 0.125, 0.1261], ["Ge", 0.875, 0.375, 0.1261], ["Ge", 0.625, 0.625, 0.1261], ["Ge", 0.875, 0.875, 0.1261], ["Ge", 0.0038, 0.9971, 0.0838], ["Ge", 0.2552, 0.2461, 0.0864], ["Ge", 0.001, 0.4984, 0.0851], ["Ge", 0.2507, 0.7509, 0.0812], ["Ge", 0.4981, 0.0006, 0.0844], ["Ge", 0.7513, 0.25, 0.0837], ["Ge", 0.4983, 0.5019, 0.0823], ["Ge", 0.7501, 0.7478, 0.0859], ["Ge", 0.1286, 0.3683, 0.0468], ["Ge", 0.3759, 0.1261, 0.0421], ["Ge", 0.1269, 0.8776, 0.0381], ["Ge", 0.3738, 0.6261, 0.0366], ["Ge", 0.6224, 0.3697, 0.0412], ["Ge", 0.8799, 0.1253, 0.043], ["Ge", 0.6214, 0.8707, 0.0453], ["Ge", 0.8788, 0.6269, 0.0446], ["Ge", 0.026, 0.2334, 0.0027], ["Ge", 0.2357, 0.0277, 0.9985], ["Ge", 0.9785, 0.7658, 0.0004], ["Ge", 0.2666, 0.464, 0.0032], ["Ge", 0.4841, 0.2598, 0.9975], ["Ge", 0.7662, 0.9767, 0.0078], ["Ge", 0.5239, 0.7396, 0.9974], ["Ge", 0.7361, 0.5178, 0.0052], ["O", 0.4702, 0.7047, 0.804], ["Al", 0.9841, 0.0792, 0.5225], ["O", 0.0613, 0.9051, 0.7998], ["O", 0.3859, 0.402, 0.4356], ["La", 0.7601, 0.2534, 0.9413], ["O", 0.6777, 0.9923, 0.5923], ["La", 0.9761, 0.8299, 0.8696], ["La", 0.9284, 0.7847, 0.5093], ["Al", 0.1843, 0.6126, 0.563], ["O", 0.4916, 0.1293, 0.5485], ["O", 0.1543, 0.4476, 0.7841], ["O", 0.9669, 0.3067, 0.9622], ["O", 0.6234, 0.1087, 0.4307], ["O", 0.6934, 0.5883, 0.7476], ["Al", 0.2548, 0.4485, 0.9121], ["La", 0.8985, 0.4492, 0.6504], ["Al", 0.3759, 0.3641, 0.7168], ["O", 0.1281, 0.1324, 0.9794], ["O", 0.886, 0.1065, 0.9171], ["Al", 0.8424, 0.9775, 0.5785], ["O", 0.0885, 0.3559, 0.6577], ["O", 0.9942, 0.0323, 0.4725], ["O", 0.4675, 0.2428, 0.8231], ["O", 0.0872, 0.7604, 0.7307], ["La", 0.0353, 0.3784, 0.5196], ["O", 0.7033, 0.0982, 0.8043], ["La", 0.7132, 0.6689, 0.9177], ["La", 0.8257, 0.2763, 0.8293], ["La", 0.0773, 0.3504, 0.729], ["O", 0.5215, 0.7966, 0.9491], ["O", 0.903, 0.9902, 0.6262], ["La", 0.2743, 0.309, 0.8182], ["Al", 0.3866, 0.1994, 0.6421], ["O", 0.5443, 0.856, 0.6884], ["La", 0.3691, 0.6569, 0.8657], ["Al", 0.4689, 0.6534, 0.5548], ["O", 0.3308, 0.8049, 0.7208], ["O", 0.6631, 0.0309, 0.8863], ["O", 0.2613, 0.3071, 0.892], ["O", 0.7647, 0.2736, 0.4642], ["O", 0.0048, 0.6958, 0.9563], ["O", 0.689, 0.4527, 0.6765], ["O", 0.8027, 0.8212, 0.5666], ["Al", 0.8088, 0.2334, 0.7268], ["O", 0.8348, 0.115, 0.5449], ["La", 0.5102, 0.3806, 0.8756], ["O", 0.7828, 0.4802, 0.9568], ["O", 0.1579, 0.5423, 0.8852], ["O", 0.5162, 0.6882, 0.5073], ["La", 0.2476, 0.4582, 0.6371], ["La", 0.3733, 0.3172, 0.5338], ["Al", 0.2791, 0.1103, 0.7115], ["Al", 0.6488, 0.855, 0.5665], ["O", 0.6303, 0.9107, 0.5187], ["O", 0.1866, 0.8379, 0.655], ["La", 0.2366, 0.9671, 0.8247], ["O", 0.7243, 0.1038, 0.7212], ["O", 0.4965, 0.903, 0.4526], ["Al", 0.8104, 0.2604, 0.5699], ["O", 0.4969, 0.0974, 0.6342], ["La", 0.8985, 0.0036, 0.769], ["O", 0.298, 0.2437, 0.7411], ["Al", 0.7165, 0.9869, 0.8395], ["O", 0.8887, 0.8604, 0.4337], ["O", 0.9385, 0.6987, 0.7957], ["O", 0.1104, 0.6496, 0.4399], ["O", 0.7016, 0.3165, 0.8844], ["O", 0.7172, 0.7487, 0.466], ["O", 0.2499, 0.1551, 0.6619], ["La", 0.0194, 0.778, 0.6187], ["O", 0.8203, 0.3817, 0.5382], ["O", 0.9014, 0.2469, 0.6859], ["O", 0.2019, 0.4635, 0.5486], ["O", 0.1849, 0.4723, 0.9593], ["O", 0.375, 0.4925, 0.828], ["Al", 0.0754, 0.7626, 0.782], ["O", 0.2205, 0.287, 0.4767], ["O", 0.1717, 0.0058, 0.7239], ["O", 0.8347, 0.8821, 0.7183], ["O", 0.1639, 0.1463, 0.8327], ["Al", 0.4492, 0.9064, 0.7264], ["O", 0.5439, 0.3135, 0.4992], ["O", 0.8304, 0.4639, 0.8137], ["La", 0.0886, 0.1646, 0.8969], ["O", 0.4405, 0.3111, 0.6741], ["La", 0.0315, 0.1622, 0.6395], ["O", 0.5976, 0.5856, 0.8709], ["Al", 0.5758, 0.1177, 0.5919], ["O", 0.0633, 0.6908, 0.5421], ["La", 0.328, 0.5979, 0.7651], ["La", 0.022, 0.5244, 0.8293], ["Al", 0.1868, 0.8572, 0.707], ["Al", 0.5784, 0.8078, 0.4844], ["O", 0.6623, 0.8474, 0.8262], ["Al", 0.5112, 0.848, 0.8159], ["La", 0.7108, 0.6283, 0.8128], ["O", 0.6014, 0.5428, 0.4407], ["O", 0.9505, 0.4905, 0.7138], ["La", 0.6357, 0.1289, 0.5037], ["O", 0.6367, 0.6313, 0.9882], ["O", 0.5459, 0.7587, 0.5867], ["O", 0.1258, 0.6015, 0.6122], ["O", 0.6686, 0.2442, 0.5902], ["O", 0.7016, 0.0263, 0.963], ["O", 0.9799, 0.9461, 0.5491], ["O", 0.4248, 0.576, 0.6449], ["La", 0.5565, 0.4284, 0.6262], ["O", 0.8078, 0.8471, 0.909], ["O", 0.8703, 0.8751, 0.9891], ["La", 0.55, 0.1626, 0.7652], ["O", 0.3225, 0.6786, 0.5694], ["O", 0.3708, 0.3033, 0.6024], ["O", 0.8863, 0.6242, 0.8819], ["O", 0.1941, 0.705, 0.8097], ["O", 0.3744, 0.3644, 0.9862], ["O", 0.922, 0.2876, 0.6031], ["O", 0.9188, 0.2116, 0.7647], ["La", 0.6615, 0.4693, 0.5022], ["La", 0.4858, 0.9847, 0.9201], ["O", 0.4267, 0.8875, 0.8593], ["O", 0.3188, 0.9929, 0.9575], ["La", 0.99, 0.503, 0.9287], ["O", 0.2639, 0.4667, 0.7087], ["O", 0.4788, 0.942, 0.7768], ["O", 0.5393, 0.2179, 0.9513], ["O", 0.4206, 0.0546, 0.7149], ["O", 0.0682, 0.194, 0.5377], ["O", 0.8698, 0.9785, 0.8399], ["O", 0.9845, 0.3387, 0.8718], ["La", 0.7108, 0.9685, 0.6733], ["Al", 0.6417, 0.4548, 0.7274], ["La", 0.3977, 0.768, 0.6425], ["O", 0.3936, 0.5125, 0.9131], ["La", 0.8708, 0.6782, 0.7205], ["O", 0.9458, 0.4961, 0.4679], ["O", 0.488, 0.4385, 0.7418], ["O", 0.6998, 0.3233, 0.7482], ["Al", 0.7827, 0.9935, 0.9181], ["O", 0.1337, 0.9526, 0.8818], ["O", 0.5178, 0.503, 0.5589], ["O", 0.8946, 0.6667, 0.652]]}, "definitions": "The barrier for holes is the channel's valence edge less the insulator's, and that for electrons is the insulator's conduction edge less the channel's. By our own rule, the glass's valence edge passes over one filled level for every 20 anions, which in oxides usually puts it 0.2 to 0.7 eV under the highest, and with nitrogen can put it further. Its conduction edge passes over up to as many empty levels that are spread over fewer than ten atoms.", "run_times": ["r²SCAN and HSE06 on the channel's crystal in our DFT code (8 atoms): 44 s on 16 vCPUs (Intel Xeon).", "melt, quench and vibrations of the glass with PET-MAD, 6 runs (100 atoms): 806 to 864 s each on 4 vCPUs (Intel Xeon).", "r²SCAN relaxation of the glass in our DFT code, 6 runs (100 atoms): 93 to 363 s each on 16 vCPUs (AMD EPYC, Intel Xeon).", "levels of the glass in our DFT code, once with HSE06 and twice with dielectric-dependent PBE0, 6 runs (100 atoms): 216 to 385 s each on 16 vCPUs (AMD EPYC).", "melt and quench of the insulator on the channel with PET-MAD, 10 runs (229 atoms): 502 to 1,513 s each on 16 vCPUs (AMD EPYC, Intel Xeon).", "r²SCAN relaxation of the stack in our DFT code, 10 runs (229 atoms): 319 to 1,309 s each on 16 vCPUs (AMD EPYC, Intel Xeon)."]}